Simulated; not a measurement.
{"formula": "Ni2RhS4", "space_group": "Imma", "property": "surface energy and work function", "of": {"face": "(0 1 1)", "terminations": ["Rh, with Ni at 0.69 Å beneath it as cut", "Ni, with 4 S at 0.77 Å beneath it as cut"]}, "method": {"name": "r²SCAN on a slab", "program": "dft", "known_error": "In our r²SCAN tests on four faces of Fe and Ni, work functions were 0.25 to 1.0 eV too low, and Fe's mean surface energy matched measurement; other magnets' are untested."}, "notes": ["The slab was started in the crystal's magnetic order, and no other was tried at the face.", "The surface stress is rough: in our test on one face of a metal, it went from 0.8 to 1.9 N/m with the mesh and the thickness.", "The moments are sizes, for each element's outermost atoms, however deep those lie. Each is within a sphere whose radius is about 0.4 of its atom's shortest bond, so a change in that bond at the face changes the value by that alone.", "The cut breaks 7.6 Rh–S (2.34 to 2.36 Å) and 5.1 Ni–S (2.18 Å) bonds per nm², for the two new faces together.", "The slab's two sides differ, so its energy and stress are their means, and any pair of numbers is in the order of the terminations.", "The slab is bare and stoichiometric. A learned potential (PET-OMat) chose its cut and starting positions, from which r²SCAN relaxed it, with its middle held. A reconstruction may have been missed, and no other thickness was tried.", "The remaining notes are on the crystal's structure and ground state.", "Without a U, r²SCAN can turn an insulating sulfide or selenide with moments into a metal, as r²SCAN did GaV₄S₈ in our tests, though most such metals had no gap in HSE06 either."], "caution": "Some of these results are doubtful; see the notes after them.", "structure": {"cell": {"a": 6.721, "b": 6.784, "c": 9.537}, "sites": [["Ni", "4c", 0.25, 0.25, 0.25], ["Ni", "4e", 0, 0.25, 0.6252], ["Rh", "4a", 0, 0, 0], ["S", "8h", 0, 0.0159, 0.2471], ["S", "8i", 0.2404, 0.25, 0.0108]], "relaxed_in": "r²SCAN", "starting_structure": "a calculated one from the Materials Project", "slab": {"atoms": 28, "thickness_A": 11.1, "surface_cell": {"a": 6.75, "b": 6.75, "gamma": 59.7}}}, "values": {"mean_surface_energy_J_per_m2": 1.06, "work_function_eV": [4.28, 6.07], "mean_tensile_surface_stress_averaged_over_directions_N_per_m": 0.0, "outer_atoms_move_out_from_slab_middle_A": [{"Rh": -0.13}, {"Ni": -1.57}], "moment_within_spheres_of_topmost_atoms_μB": [{"Ni": 0.12}, {"Ni": 1.12}], "their_moment_within_spheres_in_the_crystal_μB": [{"Ni": 0.41}, {"Ni": 0.41}]}, "ground_state": {"method": "r²SCAN", "program": "dft", "energy_above_hull_meV_per_atom": 0, "magnetic_order": "ferrimagnetic", "kind_of_order_is_decided_in_this_method": false}, "notes_on_the_results": {"notes": ["Relaxing moves Ni atoms by up to 1.6 Å, so the values are of a face that has rearranged, and may no longer end as it was cut.", "Another cut of this face gives 1.05 J/m².", "The remaining notes are on the crystal's structure and ground state.", "DFT often gives a metal weak moments that the real one lacks, so this one's may not be real."]}, "run_times": {"this_property": ["The learned potential PET-OMat, first guess at the structure, which DFT may not use (14 atoms): 7 s on 4 vCPUs (AMD EPYC).", "The learned potential PET-OMat, screening and relaxations of candidate slabs, 3 runs (at most 96 atoms): from 78 s (1 face) to 8.6 min (12 faces) on 16 vCPUs (AMD EPYC), summing to 13 min.", "r²SCAN relaxation in a fixed cell, 5 runs (spin-polarised, cell with vacuum): from 2.2 min (84 atoms, 16 k-points, 5 steps) to 19 min (56 atoms, 24 k-points, 13 steps) on 16 vCPUs, summing to 40 min.", "r²SCAN single point, 10 runs (spin-polarised): from 78 s (14 atoms, 972 k-points) to 6.4 min (84 atoms, 36 k-points, cell with vacuum) on 16 vCPUs, summing to 39 min.", "Together these used 25 vCPU-hours.", "These runs were for 5 cuts of its faces together."]}}